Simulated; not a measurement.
{"formula": "Li2HfTiPt2In2", "space_group": "P-4m2", "property": "electric field gradients and quadrupole couplings", "method": {"name": "r²SCAN", "program": "dft", "known_error": "In our tests on 74 crystals, 83 quadrupole couplings of various elements lay typically 10% from the measured ones, and within 25% four times in five, though small ones can be far off."}, "notes": ["The gradients are for atoms at rest. Vzz is the tensor's principal value of largest size. A coupling is the size of eQVzz/h, for the isotope's tabulated quadrupole moment Q (Stone, IAEA, INDC(NDS)-0833, 2021). A site's number counts its element's sites in the structure's order.", "Spin–orbit coupling is left out, which can move the gradients at and beside Hf, Pt and In. In our tests it moved some heavy elements' by next to nothing, and Bi's in Bi₂Se₃ by over half.", "The remaining notes are on the crystal's structure and ground state.", "In an intermetallic compound, boride, carbide or silicide of a transition metal, the gap in r²SCAN can be too wide as well as too narrow."], "caution": "Some of these results are doubtful; see the notes after them.", "structure": {"cell": {"a": 4.526, "c": 6.409}, "sites": [["Li", "2g", 0, 0.5, 0.2641], ["Hf", "1a", 0, 0, 0], ["Ti", "1c", 0.5, 0.5, 0.5], ["Pt", "2g", 0, 0.5, 0.7453], ["In", "1b", 0.5, 0.5, 0], ["In", "1d", 0, 0, 0.5]], "relaxed_in": "r²SCAN", "starting_structure": "a calculated one from the Open Quantum Materials Database"}, "values": {"sites": {"Li": {"Vzz_1e21_V_per_m2": 0.0}, "Hf": {"Vzz_1e21_V_per_m2": -1.7, "asymmetry": 0.0, "isotope": "177Hf", "quadrupole_coupling_size_MHz": 139, "highest_NQR_line_MHz": 29.7}, "Ti": {"Vzz_1e21_V_per_m2": 0.44, "asymmetry": 0.0, "isotope": "49Ti", "quadrupole_coupling_size_MHz": 2.63, "highest_NQR_line_MHz": 0.565}, "Pt": {"Vzz_1e21_V_per_m2": null}, "In1": {"Vzz_1e21_V_per_m2": 1.66, "asymmetry": 0.0, "Vzz_axis": "along c", "isotope": "115In", "quadrupole_coupling_size_MHz": 30.9, "highest_NQR_line_MHz": 5.15}, "In2": {"Vzz_1e21_V_per_m2": -1.5, "asymmetry": 0.0, "Vzz_axis": "along c", "isotope": "115In", "quadrupole_coupling_size_MHz": 28.0, "highest_NQR_line_MHz": 4.67}}}, "ground_state": {"method": "r²SCAN", "program": "dft", "energy_above_hull_meV_per_atom": 3, "magnetic_order": "none"}, "notes_on_the_results": {"notes": ["In 10²¹ V/m², Vzz comes out as +1.98 (asymmetry 0.99) at Pt. That isn't given as a value, since it's what is left of large parts that cancel, on which our codes have disagreed.", "By Löwdin's projections, In1's p orbital along the axis of Vzz holds 0.96 electrons, and the two across it 0.96 each on average; In2's p orbital along the axis of Vzz holds 0.99 electrons, and the two across it 0.99 each on average. These counts move charge from anions to cations, so they compare only between sites with like neighbours, and to about 0.03 electron. In our tests an imbalance of under 0.2 electron followed the gradient poorly.", "At Li, Vzz is under 0.005 in size, and is counted as zero.", "Where the asymmetry is near 1, Vzz's sign and axis say little."]}, "run_times": {"this_property": ["r²SCAN single point with electric field gradients (8 atoms, 256 k-points): 24 s on 4 vCPUs (Intel Xeon).", "r²SCAN single point (8 atoms, 256 k-points): 27 s on 4 vCPUs (Intel Xeon).", "Together these used 3.4 vCPU-minutes."]}}